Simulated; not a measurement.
{"formula": "MgPtCuAu", "space_group": "Pmmm", "property": "Bader charges", "method": {"name": "r²SCAN, with Bader's analysis of the density", "program": "our DFT code", "known_error": "In our tests on over 100 crystals, our DFT code's and VASP's mean charges of an element differed by 0.01 e in the median, and by about 0.3 e at most, in perchlorates, where our DFT code's match a calculation with all the electrons."}, "notes": ["A Bader charge is not an oxidation state: in a salt it's usually smaller, and in an alloy it also counts how the atoms share the space.", "Our own script averages the atoms' charges, and gives any maximum of the density on a bond between two like atoms of a non-metal or metalloid to those atoms.", "Electrons between the atoms, as in an electride, count as an atom's unless the density has a maximum there.", "The values leave out spin–orbit coupling."], "values": {"mean_charges_e": {"Mg": 1.64, "Pt": -0.99, "Cu": 0.14, "Au": -0.79}, "mean_basin_volumes_Å3": {"Mg": 5.1, "Pt": 21.4, "Cu": 12.3, "Au": 20.7}}, "structure": {"cell": {"a": 3.724, "b": 3.975, "c": 4.025}, "sites": [["Mg", "1a", 0, 0, 0], ["Pt", "1f", 0.5, 0.5, 0], ["Cu", "1g", 0, 0.5, 0.5], ["Au", "1d", 0.5, 0, 0.5]], "relaxed_in": "r²SCAN", "starting_structure": "a calculated one from the Alexandria database"}, "ground_state": {"method": "r²SCAN", "program": "our DFT code", "energy_above_hull_meV_per_atom": 2, "magnetic_order": "none"}, "run_times": {"this_property": ["Our DFT code, r²SCAN single point with Bader charges (4 atoms, 3,432 k-points): 32 s on 4 vCPUs (AMD EPYC)."]}}